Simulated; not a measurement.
{"material": "amorphous Sb₂₁In₂₀Ge₆Se₅₃", "family": "selector and phase-change alloys", "design": {"base": "Se", "second": "Ge", "second_percent": 6, "third": "Sb", "third_percent": 21, "fourth": "In", "fourth_percent": 20}, "nominal_atomic_percent": {"Ge": 6.0, "In": 20.0, "Sb": 21.0, "Se": 53.0}, "method": "One cell of this glass, which learned potentials quenched from the melt and DFT then relaxed. One cell's values scatter about the glass's. The melts were cooled under a load, which was chosen to bring six trial glasses near their measured densities. So fast a quench leaves more disorder than a real glass has, and the composition may really crystallise or unmix. VASP then calculated the cells in r²SCAN+rVV10 at one k-point, without spin. A cell counts as relaxed if no force is over 0.15 eV/Å. A learned potential proposes how the ions follow a strain or a field, and directions in which it slides are pinned. That can leave one cell's modulus a fifth too high. The moduli are Voigt's averages, an upper bound. Neighbours are counted within 0.4 Å of the sum of their covalent radii but not across four-membered rings, and their means are over the atoms. The mean bond length averages each kind of bond's median. The formation energy is from the elements' crystals and molecules, whose runs had their own cutoff and k-meshes, with no correction. The electrons' responses are plain r²SCAN's. The spectrum is of independent electrons on a finer mesh, with the empty bands raised by HSE06's shift. Tauc's line is fitted where α is 100,000 to 400,000 per cm. The index is at 1550 nm, from that spectrum alone. The index leaves out the defects' absorption, below the Tauc gap or under 0.25 eV in r²SCAN. A nearly gapless cell's index can be a fifth from the others'.", "check_against_measurements": {"summary": "Against measurements on chalcogenide films and glasses, this method's mean error, and its root-mean-square error in a change, were: density 3% low and 4% (32 cases, and 1 with no value); Young's modulus 14% low and 20% (32 cases); index 7% high and 11% (18 cases); dielectric constant κ 4% high and 24% (8 cases, and 2 with no value); Tauc gap 22% low and 29% (27 cases). Over amorphous materials of all sorts, they were 1% high and 2% for 50 bond lengths, and 1% high and 13% for 53 coordination numbers. Between like materials the Tauc gap did no better than predicting no change. There were too few cases to judge dielectric constant κ. No formation energy or thermal conductivity was compared.", "properties": {"density": {"bar": "met", "least_change_taken_as_resolved": "10%"}, "Young's modulus": {"bar": "missed, with an error in a change of 20%, against a bar of 13% and 44% for predicting no change", "least_change_taken_as_resolved": "22%"}, "refractive index": {"bar": "missed, with an error in a change of 11%, against a bar of 3.5% and 22% for predicting no change", "least_change_taken_as_resolved": "13%"}, "mean bond length": {"bar": "missed, with an error in a change of 2.7% among films, against a bar of 2% and 22% for predicting no change", "least_change_taken_as_resolved": "4%"}, "mean coordination number": {"bar": "missed, with an error in a change of 13% (15% among films), against a bar of 10% and 69% for predicting no change", "least_change_taken_as_resolved": "17%"}}, "failed": {"Tauc gap, between like materials": "an error in a change of 29%, against a bar of 9% and 24% for predicting no change"}}, "atoms_in_the_cell": {"Ge": 6, "In": 20, "Sb": 22, "Se": 54}, "density_g_per_cm3": 5.472, "youngs_modulus_gpa": 27.303, "mean_coordination": 3.255, "mean_bond_length_angstrom": 2.679, "formation_energy_ev_per_atom": -0.33, "static_dielectric_constant": 20.92, "refractive_index": 3.547, "tauc_gap_ev": 0.903, "bulk_modulus_gpa": 22.846, "shear_modulus_gpa": 10.494, "electronic_dielectric_constant": 11.624, "hse06_gap_between_levels_at_gamma_ev": 0.718, "failures": [], "structure_from_the_learned_potential": {"cubic_cell_side_angstrom": 14.226, "positions_angstrom": {"Ge": [[12.908, 9.689, 12.682], [9.853, 14.167, 12.204], [0.703, 11.283, 7.592], [7.399, 7.289, 3.658], [11.132, 9.263, 1.528], [7.554, 6.632, 11.091]], "In": [[12.922, 10.3, 4.887], [5.751, 5.907, 13.715], [2.98, 4.877, 6.594], [8.143, 11.244, 10.082], [4.286, 6.115, 10.208], [2.011, 4.93, 13.184], [11.681, 10.802, 9.47], [10.016, 11.831, 13.416], [9.372, 4.188, 2.107], [0.607, 10.571, 1.751], [9.035, 10.911, 5.92], [11.952, 6.381, 4.197], [14.112, 7.412, 7.193], [7.098, 0.326, 8.442], [1.644, 0.95, 13.257], [2.36, 1.403, 5.671], [13.238, 6.071, 0.575], [13.005, 3.488, 6.542], [10.574, 6.049, 7.69], [0.881, 3.827, 3.084]], "Sb": [[6.669, 6.737, 7.206], [12.424, 2.476, 0.095], [1.013, 10.121, 9.962], [12.375, 2.629, 10.087], [7.78, 12.114, 2.589], [12.005, 13.8, 4.15], [7.784, 2.326, 3.612], [5.14, 10.241, 13.921], [8.224, 1.986, 12.942], [9.72, 1.57, 5.723], [3.618, 7.674, 3.7], [2.609, 11.156, 12.712], [8.485, 0.499, 1.471], [3.537, 11.896, 5.33], [4.791, 12.941, 10.742], [10.05, 6.052, 10.435], [9.519, 3.221, 10.24], [5.007, 12.354, 1.658], [4.412, 2.284, 1.414], [5.624, 13.865, 4.818], [3.072, 2.484, 9.842], [4.633, 8.635, 6.343]], "Se": [[2.013, 12.882, 0.289], [0.52, 1.661, 1.278], [12.195, 4.393, 2.357], [0.209, 5.607, 5.152], [13.328, 8.495, 2.84], [5.964, 11.943, 8.636], [10.051, 9.979, 11.521], [3.312, 3.644, 4.283], [8.429, 10.46, 0.723], [7.096, 9.473, 4.774], [5.697, 0.305, 0.26], [8.399, 2.679, 7.85], [6.702, 5.422, 4.862], [12.357, 11.281, 0.339], [2.656, 7.189, 7.829], [13.243, 8.534, 9.51], [1.485, 5.857, 1.426], [1.029, 9.569, 5.9], [13.71, 11.949, 10.941], [11.526, 7.63, 13.802], [1.323, 0.761, 10.704], [5.689, 7.762, 2.073], [3.59, 2.796, 13.18], [9.421, 9.834, 8.199], [9.854, 3.898, 13.676], [6.27, 4.597, 11.391], [5.954, 0.996, 10.729], [14.22, 12.394, 3.651], [10.605, 4.4, 5.612], [1.975, 4.79, 10.442], [2.34, 13.062, 7.384], [12.234, 1.306, 7.917], [12.181, 0.676, 12.082], [13.596, 4.363, 12.773], [11.201, 0.243, 1.783], [3.601, 7.042, 12.785], [10.675, 11.311, 3.944], [13.974, 1.876, 4.632], [13.056, 5.229, 8.543], [8.285, 13.473, 6.222], [3.059, 14.007, 3.75], [9.478, 6.86, 2.578], [5.269, 4.66, 7.977], [7.732, 7.5, 13.275], [12.677, 11.96, 7.192], [6.095, 8.081, 9.831], [5.091, 1.274, 6.737], [3.136, 10.011, 2.611], [1.061, 9.242, 13.695], [9.512, 13.558, 9.869], [6.569, 11.851, 12.311], [1.564, 2.862, 7.684], [11.491, 8.074, 6.142], [6.166, 4.148, 1.337]]}}, "structure_relaxed_by_dft": {"cubic_cell_side_angstrom": 14.319, "positions_angstrom": {"Ge": [[12.979, 9.841, 12.801], [9.754, 14.227, 12.114], [0.688, 11.252, 7.674], [7.499, 7.132, 3.669], [11.269, 9.434, 1.635], [7.563, 6.725, 11.11]], "In": [[13.094, 10.599, 4.802], [5.744, 5.966, 13.697], [2.705, 5.249, 6.595], [8.033, 11.143, 10.122], [4.201, 6.38, 10.141], [2.018, 5.041, 13.286], [11.711, 10.676, 9.521], [9.991, 11.91, 13.476], [9.506, 4.125, 2.104], [0.813, 10.63, 1.923], [9.052, 10.857, 5.969], [12.026, 6.449, 4.112], [13.802, 7.46, 7.165], [7.269, 0.293, 8.578], [1.679, 1.086, 13.369], [2.776, 1.752, 5.706], [13.289, 6.07, 0.576], [12.974, 3.23, 6.686], [10.563, 5.81, 7.657], [0.916, 3.927, 3.155]], "Sb": [[6.647, 6.681, 7.167], [12.637, 2.437, 0.25], [1.009, 10.086, 10.043], [12.477, 2.381, 10.296], [7.876, 12.139, 2.599], [12.004, 14.22, 4.536], [7.956, 2.103, 3.43], [5.123, 10.326, 14.2], [8.282, 2.189, 12.726], [9.666, 1.507, 5.69], [3.63, 7.721, 3.687], [2.658, 11.227, 12.83], [8.899, 0.286, 1.42], [3.179, 12.138, 5.114], [4.889, 13.089, 11.016], [10.055, 6.107, 10.459], [9.617, 3.258, 10.385], [5.172, 12.63, 1.639], [4.675, 2.273, 1.325], [5.679, 13.846, 4.891], [3.007, 2.646, 9.935], [4.695, 8.698, 6.396]], "Se": [[2.032, 13.068, 0.186], [0.682, 1.738, 1.407], [12.371, 4.237, 2.286], [0.551, 6.001, 5.161], [13.499, 8.722, 2.861], [5.828, 12.077, 8.832], [10.066, 10.008, 11.595], [3.4, 3.906, 4.25], [8.523, 10.433, 0.762], [7.214, 9.298, 4.788], [5.889, 0.311, 0.065], [8.214, 2.864, 8.327], [6.864, 5.261, 4.919], [12.363, 11.447, 0.31], [2.74, 7.601, 8.086], [13.33, 8.457, 9.648], [1.463, 5.983, 1.437], [0.934, 9.532, 6.007], [13.736, 11.911, 10.986], [11.605, 7.747, 14.023], [1.213, 0.955, 10.815], [5.733, 7.622, 2.136], [3.652, 2.898, 13.268], [9.389, 9.769, 8.279], [10.107, 3.814, 13.816], [6.189, 4.743, 11.307], [6.047, 1.046, 10.808], [0.151, 12.498, 3.604], [10.702, 4.144, 5.531], [1.928, 4.931, 10.534], [2.254, 13.038, 7.41], [12.193, 1.127, 8.092], [12.124, 0.386, 11.984], [13.715, 4.338, 12.898], [11.462, 0.222, 2.009], [3.594, 7.197, 12.825], [10.732, 11.586, 4.11], [14.17, 1.94, 4.771], [13.099, 5.129, 8.481], [8.151, 13.385, 6.277], [3.111, 0.067, 3.753], [9.445, 6.813, 2.38], [5.027, 4.781, 7.924], [7.796, 7.516, 13.323], [12.741, 11.91, 7.309], [6.2, 8.243, 9.857], [5.275, 1.283, 6.748], [3.386, 10.069, 2.527], [1.031, 9.415, 13.863], [9.457, 13.462, 9.818], [6.665, 11.828, 12.457], [1.596, 2.933, 7.721], [11.315, 8.007, 6.257], [6.392, 4.167, 1.155]]}}, "run_times": ["melt and quench on a learned NEP in LAMMPS, and an anneal on PET-MAD-S 1.6, 6 runs (98 to 102 atoms): 743 to 988 s each on 4 vCPUs (Intel Xeon).", "r²SCAN+rVV10 relaxation in VASP, 5 runs (98 to 102 atoms): 397 to 2,450 s each on 16 vCPUs (AMD EPYC, Intel Xeon).", "r²SCAN response to a field in VASP, 4 runs (98 to 102 atoms): 962 to 3,981 s each on 16 vCPUs (AMD EPYC, Intel Xeon).", "r²SCAN+rVV10 force constants in VASP, 4 runs (98 to 102 atoms): 491 to 713 s each on 16 vCPUs (AMD EPYC, Intel Xeon).", "r²SCAN+rVV10 elastic constants in VASP, 5 runs (98 to 102 atoms): 1,035 to 1,447 s each on 16 vCPUs (AMD EPYC, Intel Xeon).", "HSE06 levels in VASP, 4 runs (98 to 102 atoms): 210 to 265 s each on 16 vCPUs (AMD EPYC).", "r²SCAN optical spectrum in VASP, 4 runs (98 to 102 atoms): 496 to 559 s each on 16 vCPUs (AMD EPYC)."]}